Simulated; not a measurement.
{"material": "amorphous Sn₅₀In₂₅Zn₂₅ oxide", "nominal_atomic_percent": {"In": 9.52, "O": 61.9, "Sn": 19.05, "Zn": 9.52}, "how_its_cells_were_made": "The learned potential PET-MAD-S 1.6 cooled 6 melts of about 100 atoms (starting temperature 3600 to 4000 K) at 80 to 88 K/ps, with its pressure corrected to DFT's, to 45% of their starting temperature, and then to 300 K in a few ps. VASP, in r²SCAN+rVV10 without spin, then relaxed each glass's atoms and volume at 0 K. Springs kept the hot anions from pairing. So fast a quench leaves more disorder than a real glass has, and the composition may really crystallise or unmix.", "cells": 6, "density": {"method": "The volume that VASP's r²SCAN+rVV10 gave after the learned potential's quench.", "known_error": "It was 4% from the measured density (root mean square) in 45 oxide glasses and dense films.", "g_per_cm3": 6.43}, "thermal_conductivity": {"method": "Calculated by the harmonic theory of Allen and Feldman, in r²SCAN+rVV10 without spin, by our plane-wave PAW DFT code. That relaxed each cell's atoms again at its volume, to 0.003 eV/Å, and found its force constants by perturbation theory, at 500 eV and Γ. They were interpolated to 4×4×4 wavevectors, with the long-ranged forces of the Born charges. A mode's diffusivity sums its couplings to the others by the heat flux, and we gave that sum's delta function a Gaussian's standard deviation of 0.99 to 1 meV, which is four spacings of the lower half of the modes. The modes have Bose–Einstein statistics, and the structure is frozen at every temperature. Anharmonicity, the long free paths of sound waves, any electrons' heat and a film's interfaces are left out.", "known_error": "It usually reads low, and it failed its check on films. For about 55 bulk oxide glasses at room temperature, it gave a median 0.8 of the measured value, and 0.65 to 1.1 for eight in ten. About a quarter of those were measured as diffusivities, which we multiplied by our own heat capacities. For 19 oxide and nitride films the median was 0.8 too, but that range was 0.5 to 1.6, and it predicted the changes between one laboratory's films no better than assuming none. In–Zn and In–Ga–Zn oxides read 0.45 to 0.75, and no oxide of Hf or Zr could be checked. Other temperatures are nearly unchecked, and the cold values can be much lower still, as Si₃N₄'s was at 100 K.", "numerical_tests": "In tests on three to fourteen oxide cells each, other k-points, a higher cutoff or HSE06 moved the value at 300 K by under 2%. Twice the atoms moved Al₂O₃'s by 2%, and SiO₂'s by −1 ± 8%. VASP's force constants, with our own sum, agreed within 3% in two cells.", "cautions": ["Some of these results are doubtful; see the notes after them."], "at_300_k_w_per_m_k": 0.789, "its_standard_error_over_the_cells": 0.01, "by_cell_at_300_k_w_per_m_k": {"1": 0.815, "2": 0.775, "3": 0.823, "4": 0.755, "5": 0.823, "6": 0.741}, "thermal_diffusivity_at_300_k_mm2_per_s": 0.315, "by_temperature_w_per_m_k": {"100 K": 0.443, "150 K": 0.581, "200 K": 0.676, "250 K": 0.742, "300 K": 0.789, "400 K": 0.845, "500 K": 0.875, "600 K": 0.893}, "notes_on_the_results": {"cautions": ["In cell 6, some interpolated modes away from Γ are imaginary, and are left out."]}}, "minimum_thermal_conductivity": {"method": "Cahill and Pohl's formula, for comparison, with the speeds of sound from Voigt's averages of VASP's r²SCAN+rVV10 elastic constants. For those a learned potential proposed how the ions follow a strain.", "known_error": "For about 75 oxides and nitrides, the value at 300 K was a median 1.0 times the measured one, and 0.7 to 1.6 for eight in ten. Such cells' Young's moduli average about a fifth under the measured ones, so the speeds are probably a tenth low.", "longitudinal_and_transverse_speeds_km_per_s": [4.84, 2.45], "at_300_k_w_per_m_k": 0.89, "at_high_temperature_w_per_m_k": 0.99}, "thermodynamics": {"method": "Our harmonic sums over the same r²SCAN+rVV10 modes of our DFT code, at constant volume.", "known_error": "They weren't checked against measurements. They leave out anharmonicity, expansion, the glass transition and the configurational entropy.", "heat_capacity_j_per_g_k": {"100 K": 0.172, "150 K": 0.251, "200 K": 0.312, "250 K": 0.356, "300 K": 0.389, "400 K": 0.43, "500 K": 0.453, "600 K": 0.466}, "vibrational_entropy_at_300_k_j_per_k_and_mole_of_atoms": 21.4, "zero_point_energy_mev_per_atom": 64.1}, "vibrations": {"method": "Our sums over the same harmonic r²SCAN+rVV10 modes and Allen–Feldman diffusivities of our DFT code, with the cells pooled. A participation ratio is 1 where all atoms share a mode's energy equally.", "known_error": "They weren't checked against measurements. In four cells of various glasses, VASP's wavenumbers agreed within about 5 cm⁻¹ (root mean square). So small a cell describes the lowest band poorly, and overstates a localised mode's participation ratio.", "columns": ["per cent of the modes", "their mean diffusivity in mm²/s", "per cent of the conductivity at 300 K", "their mean participation ratio at Γ", "per cent of the infrared intensity at Γ, by the Born charges of every cell"], "by_wavenumber_per_cm": {"0 to 50": [2.1, 0.817, 7.0, 0.2, 0.4], "50 to 100": [8.8, 0.471, 16.7, 0.27, 1.2], "100 to 150": [11.2, 0.415, 18.4, 0.32, 2.2], "150 to 200": [9.8, 0.37, 14.1, 0.38, 4.3], "200 to 250": [9.0, 0.298, 10.0, 0.39, 6.4], "250 to 300": [7.8, 0.235, 6.5, 0.37, 8.0], "300 to 350": [6.4, 0.211, 4.5, 0.3, 9.4], "350 to 400": [5.6, 0.211, 3.8, 0.25, 10.9], "400 to 450": [6.1, 0.234, 4.2, 0.25, 13.4], "450 to 500": [6.3, 0.237, 4.1, 0.26, 11.6], "500 to 550": [6.1, 0.239, 3.6, 0.24, 10.3], "550 to 600": [5.6, 0.234, 3.0, 0.23, 7.9], "600 to 650": [5.3, 0.201, 2.2, 0.2, 5.8], "650 to 700": [4.4, 0.162, 1.3, 0.15, 3.7], "700 to 750": [3.7, 0.104, 0.6, 0.1, 3.1], "750 to 800": [1.5, 0.026, 0.1, 0.04, 1.0], "800 to 850": [0.1, 0.012, 0.0, 0.01, 0.2], "850 to 900": [0.1, 0.002, 0.0, 0.02, 0.1]}}, "dielectric_response": {"method": "Perturbation theory in r²SCAN+rVV10 by our DFT code, on a shifted 2×2×2 mesh, with the ions' part from the harmonic modes at Γ. One soft mode can dominate that part in a cell, so these are medians over every cell.", "known_error": "These weren't themselves checked against measurements. In 356 oxide cells both constants were a median 2% above those of a method in VASP, whose static constant erred by about 25% against measured oxides. That one was 1.6 to 1.8 times too high for five of nine films with much La or Zr, and only 0.4 to 0.6 of the four highest measured constants, those of Nb₂O₅, SrTa₂O₆, LaLuO₃ and a bismuth borate.", "electronic_dielectric_constant": 4.34, "static_dielectric_constant": 16.2, "mean_born_charges_e": {"In": 3.29, "O": -2.09, "Sn": 4.02, "Zn": 2.2}}, "run_times": ["r²SCAN+rVV10 relaxation, perturbation theory with a field and Allen–Feldman sums in our DFT code, 6 runs (97 to 102 atoms): 597 to 784 s each on 16 vCPUs (AMD EPYC)."]}